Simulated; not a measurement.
{"formula": "MgNiIr2B", "space_group": "P4/mmm", "property": "Mössbauer parameters", "of": {"nucleus": "193Ir"}, "method": {"name": "r²SCAN", "program": "dft", "known_error": "These runs use the DFT code's usual PAW data, as the ground state did."}, "notes": ["The hyperfine field rests on the calculated magnetic order, leaves out its orbital and dipolar parts, which can be as large, and isn't given as a value. It has hardly been tested at this nucleus, and may be several times off.", "Spin–orbit coupling is left out, which can move the gradients at and beside Ir. In our tests it moved some heavy elements' by next to nothing, and Bi's in Bi₂Se₃ by over half.", "The gradients are those of the magnetic state, whose order, uneven filling of the orbitals or slight distortion can give a site a gradient or an asymmetry that the structure's symmetry forbids.", "Where the asymmetry is near 1, the signs and Vzz's axis say little.", "The remaining notes are on the crystal's structure and ground state.", "r²SCAN can give a metal moments that are too large, or that the real one lacks, and can choose the wrong order."], "structure": {"cell": {"a": 4.084, "c": 3.869}, "sites": [["Mg", "1a", 0, 0, 0], ["Ni", "1c", 0.5, 0.5, 0], ["Ir", "2e", 0, 0.5, 0.5], ["B", "1d", 0.5, 0.5, 0.5]], "relaxed_in": "r²SCAN", "starting_structure": "a calculated one from the Alexandria database"}, "values": {"sites": {"Ir": {"isomer_shift_mm_per_s": -0.34, "quadrupole_splitting_mm_per_s": 3.96, "Vzz_1e21_V_per_m2": 22.6, "asymmetry": 0.94, "Vzz_axis": "along c", "contact_hyperfine_field_T": null}}}, "ground_state": {"method": "r²SCAN", "program": "dft", "energy_above_hull_meV_per_atom": 99, "magnetic_order": "ferromagnetic"}, "notes_on_the_results": {"notes": ["The parameters are for atoms at rest. Velocities are for the γ ray of 73 keV. The splitting has the sign of eQVzz, for the ground level's tabulated quadrupole moment Q of +751 mb (Stone, IAEA, INDC(NDS)-0833, 2021).", "At Ir the calculation gives a contact hyperfine field of +2.7 T, counted as positive along the crystal's net spin moment.", "By Löwdin's projections in the DFT code, Ir's d orbitals hold 8.15 electrons, and dxy + dx²−y² − (dxz + dyz)/2 − dz² is −0.30, with z along the axis of Vzz. These counts move charge from anions to cations, so they compare only between sites with like neighbours, and to about 0.03 electron. A positive imbalance makes Vzz more positive, but uneven p orbitals, which aren't counted, often outweigh it.", "The isomer shift is against Ir metal, from the density at the nucleus by a straight line that is fitted to the measured shifts of 7 sites. So few sites make the known error itself unsure, and five of them are complex ions, which we calculated in salts of our own choice."]}, "run_times": {"this_property": ["r²SCAN single point with electric field gradients (5 atoms, 5,880 k-points, spin-polarised): 2.4 min on 4 vCPUs (Intel Xeon).", "r²SCAN single point with electric field gradients on a coarser k-mesh as a check (5 atoms, 2,816 k-points, spin-polarised): 60 s on 4 vCPUs (Intel Xeon).", "r²SCAN single point (5 atoms, 1,296 k-points, spin-polarised): 37 s on 4 vCPUs (AMD EPYC).", "Together these used 16 vCPU-minutes."]}}